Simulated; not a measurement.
{"material": "amorphous Al₆₅Si₃₅ oxynitride with 37% N", "nominal_atomic_percent": {"Al": 26.93, "N": 21.67, "O": 36.9, "Si": 14.5}, "how_its_cells_were_made": "The learned potential PET-MAD-S 1.6 cooled 6 melts of about 99 atoms (starting temperature 3700 to 4300 K) at 82 to 94 K/ps, with its pressure corrected to DFT's, to 45% of their starting temperature, and then to 300 K in a few ps. VASP, in r²SCAN+rVV10 without spin, then relaxed each glass's atoms and volume at 0 K. Springs kept the hot anions from pairing. So fast a quench leaves more disorder than a real glass has, and the composition may really crystallise or unmix.", "cell": "Number 4 of 6. One cell's values scatter about the glass's.", "atoms_in_the_cell": {"Al": 26, "N": 22, "O": 36, "Si": 15}, "structure": {"method": "A learned potential's quench, last relaxed in r²SCAN+rVV10 by our DFT code.", "cubic_cell_side_angstrom": 10.34, "positions_angstrom": {"Al": [[2.97, 2.19, 1.47], [7.02, 4.47, 8.73], [5.97, 4.37, 4.71], [5.03, 6.18, 1.74], [7.04, 10.25, 7.86], [1.87, 5.51, 8.36], [2.66, 8.19, 2.3], [1.09, 10.11, 0.71], [8.37, 9.46, 0.16], [8.42, 0.42, 4.89], [6.21, 6.72, 6.88], [1.27, 6.68, 4.61], [1.26, 2.31, 9.34], [3.6, 4.13, 6.02], [4.48, 5.31, 8.96], [0.57, 4.07, 2.45], [4.92, 1.33, 6.03], [9.25, 5.5, 7.32], [4.83, 2.27, 8.97], [8.9, 8.32, 6.02], [9.15, 2.72, 6.98], [2.08, 1.6, 4.23], [1.01, 7.91, 7.1], [2.33, 1.38, 7.12], [6.08, 9.09, 5.1], [1.01, 3.87, 5.1]], "N": [[7.51, 9.61, 6.15], [0.17, 5.26, 3.96], [9.8, 2.78, 10.16], [0.49, 5.33, 0.95], [2.5, 4.01, 1.85], [3.39, 1.4, 2.98], [7.19, 8.96, 9.23], [2.62, 5.11, 4.7], [8.05, 1.23, 3.31], [6.67, 2.77, 2.02], [2.53, 8.4, 8.11], [2.2, 8.69, 0.62], [7.72, 4.16, 4.33], [0.75, 1.28, 7.94], [3.17, 6.4, 2.15], [2.42, 2.62, 5.8], [6.3, 7.29, 1.14], [8.47, 1.11, 8.33], [2.9, 6.16, 9.8], [6.07, 6.3, 8.69], [5.0, 4.63, 2.98], [5.38, 0.33, 4.64]], "O": [[8.28, 6.45, 2.84], [8.87, 5.22, 9.21], [5.68, 0.16, 1.96], [2.41, 7.88, 5.75], [3.89, 9.02, 3.13], [5.06, 8.24, 6.45], [4.51, 2.49, 0.53], [8.37, 8.83, 1.75], [7.96, 4.05, 7.28], [5.05, 3.08, 5.59], [4.62, 8.3, 9.71], [9.21, 1.71, 5.65], [3.3, 5.11, 7.48], [0.01, 7.28, 5.72], [0.88, 2.76, 3.63], [5.14, 4.9, 0.47], [1.38, 0.07, 4.71], [9.1, 3.85, 2.37], [0.47, 6.42, 7.94], [1.17, 4.1, 9.1], [3.47, 0.07, 6.59], [10.0, 9.14, 7.35], [3.12, 2.12, 8.58], [1.22, 8.04, 3.39], [10.03, 9.89, 9.87], [7.09, 3.0, 9.73], [7.86, 0.83, 0.58], [5.64, 1.12, 7.75], [5.28, 3.85, 8.41], [1.8, 1.39, 0.43], [10.31, 4.13, 6.57], [6.62, 8.1, 3.78], [5.47, 5.62, 5.78], [9.39, 9.29, 4.46], [0.42, 10.22, 2.28], [8.04, 6.81, 6.67]], "Si": [[10.08, 4.46, 10.04], [3.29, 4.94, 3.16], [3.02, 8.01, 9.68], [9.94, 0.16, 8.27], [3.45, 8.73, 6.7], [4.53, 0.17, 3.19], [8.88, 5.16, 3.55], [6.99, 1.08, 2.0], [8.36, 2.02, 9.81], [0.5, 9.52, 3.71], [7.38, 7.73, 2.39], [6.15, 7.73, 9.78], [7.94, 2.92, 3.18], [2.18, 5.54, 0.92], [5.36, 3.61, 1.48]]}}, "density": {"method": "The volume that VASP's r²SCAN+rVV10 gave after the learned potential's quench.", "known_error": "It was 4% from the measured density (root mean square) in 45 oxide glasses and dense films.", "g_per_cm3": 3.01}, "thermal_conductivity": {"method": "Calculated by the harmonic theory of Allen and Feldman, in r²SCAN+rVV10 without spin, by our plane-wave PAW DFT code. That relaxed the cell's atoms again at its volume, to 0.003 eV/Å, and found its force constants by perturbation theory, at 500 eV and Γ. They were interpolated to 4×4×4 wavevectors, with the long-ranged forces of the Born charges. A mode's diffusivity sums its couplings to the others by the heat flux, and we gave that sum's delta function a Gaussian's standard deviation of 1.6 meV, which is four spacings of the lower half of the modes. The modes have Bose–Einstein statistics, and the structure is frozen at every temperature. Anharmonicity, the long free paths of sound waves, any electrons' heat and a film's interfaces are left out.", "known_error": "It usually reads low, and it failed its check on films. For about 55 bulk oxide glasses at room temperature, it gave a median 0.8 of the measured value, and 0.65 to 1.1 for eight in ten. About a quarter of those were measured as diffusivities, which we multiplied by our own heat capacities. For 19 oxide and nitride films the median was 0.8 too, but that range was 0.5 to 1.6, and it predicted the changes between one laboratory's films no better than assuming none. In–Zn and In–Ga–Zn oxides read 0.45 to 0.75, and no oxide of Hf or Zr could be checked. Other temperatures are nearly unchecked, and the cold values can be much lower still, as Si₃N₄'s was at 100 K.", "cautions": ["Some of these results are doubtful; see the notes after them."], "at_300_k_w_per_m_k": 1.34, "along_x_y_and_z_at_300_k_w_per_m_k": [1.4, 1.31, 1.31], "by_temperature_w_per_m_k": {"100 K": 0.527, "150 K": 0.828, "200 K": 1.05, "250 K": 1.22, "300 K": 1.34, "400 K": 1.5, "500 K": 1.6, "600 K": 1.66}, "notes_on_the_results": {"cautions": ["In this cell, halving or doubling the Gaussian changes the value at 100 K by 12%."]}}, "dielectric_response": {"method": "Perturbation theory in r²SCAN+rVV10 by our DFT code, on a shifted 2×2×2 mesh, with the ions' part from the harmonic modes at Γ. One soft mode can dominate that part in a cell.", "known_error": "These weren't themselves checked against measurements. In 356 oxide cells both constants were a median 2% above those of a method in VASP, whose static constant erred by about 25% against measured oxides. That one was 1.6 to 1.8 times too high for five of nine films with much La or Zr, and only 0.4 to 0.6 of the four highest measured constants, those of Nb₂O₅, SrTa₂O₆, LaLuO₃ and a bismuth borate.", "electronic_dielectric_constant": 3.23, "static_dielectric_constant": 9.18, "mean_born_charges_e": {"Al": 2.77, "N": -2.23, "O": -1.94, "Si": 3.12}}, "run_times": ["r²SCAN+rVV10 relaxation, perturbation theory with a field and Allen–Feldman sums in our DFT code (99 atoms): 418 s on 16 vCPUs (AMD EPYC)."]}